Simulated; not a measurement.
{"formula": "Rh6Ge2Si", "space_group": "P-62m", "property": "relaxed structure and formation energy", "method": {"name": "r²SCAN", "program": "dft", "known_error": "On alloys and other crystals with few anions or none in our tests, it missed measured formation enthalpies by 0.05 eV per atom and volumes by 1.5% on average. Its competing phases and elements may have used any of our builds. Put on one zero, their energies agreed within 0.13 meV per atom in nine of ten, but about one magnetic run in fifty ended in another state."}, "notes": ["A learned potential took the relaxation's first steps, and DFT finished it. No distortion of lower symmetry was looked for, except any that an order of spins or orbitals brings, so the crystal may be unstable against one.", "The hull is built from a list of measured and predicted phases of these elements, in the same method. Most of those were relaxed by a learned potential and then loosely by DFT, which in a few left the potential's cell as it was.", "In our tests the cohesive energies of 22 transition metals missed by 0.4 eV per atom on average, and a compound carries its elements' errors in proportion.", "The states at the Fermi level are averaged over about 0.1 eV.", "A label such as Rh1 counts that element's sites, in the structure's order.", "The formation energy is relative to fcc Rh, diamond Ge and diamond Si.", "Our list of phases has no other structure of this formula, so none was compared."], "values": {"formation_energy_eV_per_atom": -0.49, "energy_above_hull_meV_per_atom": 71, "cohesive_energy_eV_per_atom": 5.5, "band_gap_eV": 0.0, "states_at_fermi_level_per_eV_per_atom": 0.81, "unenhanced_sommerfeld_coefficient_mJ_per_K2_per_mol_of_atoms": 1.91, "density_g_per_cm3": 10.41, "volume_Å3_per_atom": 14.02, "magnetic_order": "none", "dimensions_of_bonding": 3, "is_polar": false, "nearest_neighbours_Å": {"Rh–Ge": 2.38, "Rh–Si": 2.44}, "neighbours": {"Rh1": "2 Ge at 2.38 Å, 2 Si at 2.44 Å and 8 Rh (2 at 2.74, 4 at 2.86 and 2 at 2.88 Å) [distorted cuboctahedron]", "Rh2": "1 Si at 2.47 Å, 4 Ge at 2.67 Å and 6 Rh (4 at 2.86 and 2 at 2.88 Å)", "Ge": "9 Rh (3 at 2.38 and 6 at 2.67 Å) [tricapped trigonal prism]", "Si": "9 Rh (6 at 2.44 and 3 at 2.47 Å) [tricapped trigonal prism]"}, "shortest_distances_of_other_pairs_Å": {"Ge–Ge": 3.61, "Si–Si": 3.72}, "lowest_mixture_of_other_formulas": [{"formula": "Rh2Ge", "space_group": "Pnma", "share_of_atoms": 0.667, "formation_energy_eV_per_atom": -0.468, "structure_is_from": "the Materials Project"}, {"formula": "Rh2Si", "space_group": "Pnma", "share_of_atoms": 0.333, "formation_energy_eV_per_atom": -0.748, "structure_is_from": "the Materials Project"}], "energy_above_that_mixture_meV_per_atom": 71}, "structure": {"cell": {"a": 6.255, "c": 3.725}, "sites": [["Rh", "3f", 0.2525, 0, 0], ["Rh", "3g", 0.6043, 0, 0.5], ["Ge", "2c", "1/3", "2/3", 0], ["Si", "1b", 0, 0, 0.5]], "relaxed_in": "r²SCAN", "before_relaxation": {"source": "a calculated one from the Open Quantum Materials Database", "space_group": "P-62m", "cell": {"a": 6.318, "c": 3.744}, "sites": [["Rh", "3f", 0.2519, 0, 0], ["Rh", "3g", 0.6036, 0, 0.5], ["Ge", "2c", "1/3", "2/3", 0], ["Si", "1b", 0, 0, 0.5]]}}, "notes_on_the_results": {"notes": ["No lower state came from starting with parallel or opposed spins."]}, "run_times": {"relaxation_and_ground_state": ["The learned potential PET-MAD, first guess at the structure, which DFT may not use (9 atoms): 13 s on 4 vCPUs (AMD EPYC).", "r²SCAN single point, 9 runs (9 atoms): from 11 s (360 k-points, light settings) to 31 s (360 k-points, spin-polarised, light settings) on 4 vCPUs (AMD EPYC), summing to 3.0 min.", "r²SCAN single point, 2 runs (18 atoms, 180 k-points, spin-polarised, light settings): 12 to 19 s each on 16 vCPUs (AMD EPYC).", "r²SCAN relaxation (9 atoms, 360 k-points, 5 steps): 19 s on 4 vCPUs (AMD EPYC).", "r²SCAN single point with band energies (9 atoms, 539 k-points, bands at 180 k-points): 11 s on 16 vCPUs (AMD EPYC).", "Together these used 25 vCPU-minutes."]}}